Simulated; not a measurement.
{"formula": "La3AlTiS7", "space_group": "P6_3", "property": "vacancy", "of": {"defect": "S vacancy", "site": ["S", "6c", 0.0994, 0.5765, 0.2812], "charge": 0}, "method": {"name": "r²SCAN supercell, relaxed in a fixed cell", "program": "dft", "known_error": "In 25 pure metals the vacancy's energy was 0.3 eV from the measured one on average and up to 1.1 eV off, and five vacancies other than O's in compounds with a gap were 0.2 to 1.1 eV too low; no alloy or metallic compound was checked, and of magnetic compounds only two oxides, whose O vacancies were 0.3 and 0.9 eV too high."}, "notes": ["It is in a ferromagnetic supercell of 72 atoms that repeats every 10.1 Å.", "In the compound the chemical potential of S is at most its element's, and wherever it is lower, the vacancy costs less by as much.", "Only the neutral defect was calculated, though in a crystal with a gap a charged one may cost less.", "An element's sites are numbered in the order in which the structure lists them.", "The remaining notes are on the crystal's structure and ground state.", "r²SCAN can choose the wrong magnetic order, or give one to a crystal that really has none."], "caution": "The crystal's structure or ground state is in some doubt; see the notes after the results.", "structure": {"cell": {"a": 10.115, "c": 6.29}, "sites": [["La", "6c", 0.1485, 0.3773, 0], ["Al", "2b", "1/3", "2/3", 0.424], ["Ti", "2a", 0, 0, 0.324], ["S", "2b", "1/3", "2/3", 0.7794], ["S", "6c", 0.0921, 0.2276, 0.5766], ["S", "6c", 0.0994, 0.5765, 0.2812]], "relaxed_in": "r²SCAN", "starting_structure": "a calculated one from the Materials Project"}, "values": {"formation_energy_with_its_atom_put_in_its_element_eV": 4.01, "the_same_with_no_atom_moved_eV": 4.33, "element_as": "orthorhombic S₈ (space group Fddd)", "change_of_net_moment_muB": 0.0}, "ground_state": {"method": "r²SCAN", "program": "dft", "energy_above_hull_meV_per_atom": 0, "magnetic_order": "ferromagnetic", "kind_of_order_is_decided_in_this_method": false}, "notes_on_the_results": {"notes": ["Of the sites that DFT relaxed, the cheapest is S3.", "Relaxing moves the nearest atom, Al, by 0.35 Å inwards.", "The crystal's gap in r²SCAN is 0.22 eV, and the vacancy leaves no level deep in it, and no free electrons or holes. Its filled levels lie in the valence band or near it, so any electrons that it frees lie that low, which doesn't rule out a deep donor.", "A learned potential (PET-OMat) gave DFT its first guesses. It also pushed the atoms around this vacancy to look for other minima, and the lowest that it reached in that way led DFT to a higher form. From the undistorted crystal, DFT reached the same energy. Also relaxed: another S3 from its first guess, at the same energy (its largest move is Al's 0.37 Å); a third S3 from its first guess, 0.01 eV higher (its largest move is Al's 0.36 Å); a third S3 from a pushed guess, 0.15 eV higher (its largest move is Al's 1.24 Å, its shortest new contact is Al–S at 2.43 Å and its highest filled level lies about 0.1 eV above the valence band); S3 from a pushed guess, 0.15 eV higher; another S3 from a pushed guess, 0.21 eV higher; S1, 0.28 eV higher; S2, 0.39 eV higher; another S2, 0.39 eV higher; a third S2, 0.39 eV higher.", "The remaining notes are on the crystal's structure and ground state.", "The crystal's relaxation moved far from the starting structure.", "The magnetic order is undecided, since the lowest states are too close to rank with confidence.", "A distortion to a lower symmetry strains the crystal by up to 0.5% and shifts atoms by up to 0.05 Å, which is averaged out in the structure that is given.", "Calculated moments can open a gap as narrow as this crystal's in one that is really a metal, as r²SCAN's do in TaSe₂, though a real gap may also be wider."]}, "run_times": {"this_property": ["The learned potential PET-OMat, relaxations of a supercell with a vacancy (71 atoms, 7 defect positions): 50 s on 16 vCPUs (Intel Xeon).", "r²SCAN relaxation in a fixed cell, 15 runs (8 k-points, spin-polarised): from 1.7 min (72 atoms, 6 steps) to 7.2 min (71 atoms, 10 steps) on 16 vCPUs, summing to 49 min.", "r²SCAN single point, 23 runs (spin-polarised): from 22 s (24 atoms, 24 k-points) to 7.6 min (71 atoms, 28 k-points) on 16 vCPUs, summing to 51 min.", "Together these used 27 vCPU-hours.", "Its runs, timed or not, include those on the perfect crystal, but not any shared ones behind its element's energy."]}}